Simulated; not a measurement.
{"formula": "LaIn2", "space_group": "Imma", "property": "vacancy", "of": {"defect": "In vacancy", "charge": 0}, "method": {"name": "r²SCAN supercell, relaxed in a fixed cell", "program": "dft", "known_error": "In 25 pure metals the vacancy's energy was 0.3 eV from the measured one on average and up to 1.1 eV off; no alloy or metallic compound was checked, and of magnetic compounds only two oxides, whose O vacancies were 0.3 and 0.9 eV too high."}, "notes": ["It is in a ferromagnetic supercell of 48 atoms that repeats every 12.0 Å.", "In the compound the chemical potential of In is at most its element's, and wherever it is lower, the vacancy costs less by as much."], "caution": "The crystal's structure or ground state is in some doubt; see the notes after the results.", "values": {"formation_energy_with_its_atom_put_in_its_element_eV": 1.68, "the_same_with_no_atom_moved_eV": 1.91, "element_as": "tetragonal In (space group I4/mmm)", "change_of_net_moment_muB": -0.3}, "structure": {"cell": {"a": 4.778, "b": 7.75, "c": 9.219}, "sites": [["La", "4e", 0, 0.25, 0.0597], ["In", "8h", 0, 0.0536, 0.6597]], "relaxed_in": "r²SCAN", "starting_structure": "a calculated one from the Materials Project"}, "ground_state": {"method": "r²SCAN", "program": "dft", "energy_above_hull_meV_per_atom": 0, "magnetic_order": "ferromagnetic"}, "notes_on_the_results": {"notes": ["Relaxing moves the nearest atoms: 4 In by between 0.24 Å inwards and 0.42 Å outwards; 4 La by 0.02 Å inwards on average.", "A learned potential (PET-OMat) gave DFT its first guess. It also pushed the atoms around this vacancy to look for other minima, and the lowest that it reached in that way led DFT to the same energy as another starting structure. From the undistorted crystal, DFT reached the same energy.", "The remaining notes are on the crystal's structure and ground state.", "Learned potentials relaxed some other structures of this formula and put them higher, and DFT didn't calculate them, so one may still be lower.", "DFT often gives a metal weak moments that the real one lacks, so this one's may not be real."]}, "run_times": {"this_property": ["The learned potential PET-OMat, relaxations of a supercell with a vacancy (47 atoms, 1 defect position): 35 s on 16 vCPUs (AMD EPYC).", "r²SCAN relaxation in a fixed cell, 4 runs (16 k-points, spin-polarised): from 2.4 min (48 atoms, 4 steps) to 4.4 min (47 atoms, 7 steps) on 16 vCPUs (AMD EPYC), summing to 12 min.", "r²SCAN single point, 4 runs (spin-polarised): from 81 s (6 atoms, 1,000 k-points) to 10 min (47 atoms, 5×5×5 k-mesh) on 16 vCPUs (AMD EPYC), summing to 15 min.", "r²SCAN single point (6 atoms, 128 k-points, spin-polarised): 36 s on 4 vCPUs (AMD EPYC).", "Together these used 7.5 vCPU-hours.", "Its runs, timed or not, include those on the perfect crystal, but not any shared ones behind its element's energy."]}}